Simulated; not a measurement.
{"formula": "NaMn(CO3)2", "space_group": "P-1", "property": "effective masses", "method": {"name": "r²SCAN+U without spin–orbit coupling or phonons, as the bare bands' conductivity masses, averaged over each edge's carriers at 300 K", "program": "The DFT code and BoltzTraP2 26.3.1"}, "notes": ["A carrier's mass is the harmonic mean over directions.", "The distance to the next band is the least at one k-point, among the states within 0.1 eV of the edge.", "The moments are held in their order, which a real crystal may have lost at 300 K. Another order, even of nearly the same energy, can halve or double a heavy mass.", "Values are capped at 50 mₑ. A heavier mass is only rough, and the interpolation's noise can make it far too light.", "These masses can depend strongly on the U, and with the same U two codes differed by a quarter in one of our tests. Real carriers in such a crystal may hop as small polarons, which are left out.", "The remaining notes are on the crystal's structure and ground state.", "In our tests on oxides, the gap in r²SCAN with a U missed measured ones by 0.5 eV on average, and was about as often too wide as too narrow.", "r²SCAN+U can choose the wrong magnetic order, or give one to a crystal that really has none.", "With a U, an order of the d orbitals can distort a crystal far more than it really does."], "caution": "Some of these results are doubtful; see the notes after them.", "structure": {"cell": {"a": 4.626, "b": 4.785, "c": 5.907, "alpha": 91.29, "beta": 111.52, "gamma": 118.04}, "sites": [["Na", "1a", 0, 0, 0], ["Mn", "1g", 0, 0.5, 0.5], ["C", "2i", 0.4832, 0.2517, 0.7162], ["O", "2i", 0.2229, 0.2888, 0.7173], ["O", "2i", 0.2378, 0.4969, 0.2889], ["O", "2i", 0.4672, 0.9837, 0.7324]], "relaxed_in": "r²SCAN+U (U = 1.7 eV on Mn)", "starting_structure": "a calculated one from the Alexandria database"}, "values": {"electron_mass_mₑ": 17, "electron_masses_by_direction_mₑ": {"along a": 6.5, "at 28° from [01−1]": "over 50", "at 16° from the normal to the ab plane": "over 50"}, "electron_density_of_states_mass_mₑ": 19, "effective_density_of_conduction_states_at_300_K_per_cm3": 2.1e+21, "distance_to_the_next_conduction_band_of_its_spin_eV": 2.06, "hole_mass_mₑ": 24, "hole_masses_by_direction_mₑ": {"at 2° from b": 16, "at 26° from a": 21, "normal to the ab plane": "over 50"}, "hole_density_of_states_mass_mₑ": 21, "effective_density_of_valence_states_at_300_K_per_cm3": 2.4e+21, "distance_to_the_next_valence_band_of_its_spin_eV": 0.47}, "ground_state": {"method": "r²SCAN+U", "program": "dft", "energy_above_hull_meV_per_atom": 0, "magnetic_order": "antiferromagnetic"}, "notes_on_the_results": {"notes": ["Electrons: 6.53 mₑ along a, 52 at 28° from [01−1] and 220 at 16° from the normal to the ab plane, with a harmonic mean of 17.0. Their density-of-states mass, with all bands and valleys, is 18.8 mₑ. At the edge's own wavevector, the next band of its spin lies 2.23 eV higher. Among the states within 0.1 eV of the edge, that vertical distance falls to about 2.06 eV.", "Holes: 16.4 mₑ at 2° from b, 21.0 at 26° from a and 71 normal to the ab plane, with a harmonic mean of 24.5. Their density-of-states mass, with all bands and valleys, is 20.8 mₑ. At the edge's own wavevector, the next band of its spin lies 0.78 eV lower. Among the states within 0.1 eV of the edge, that vertical distance falls to about 0.47 eV.", "The gap of these bands, 1.53 eV, is well under HSE06's, 2.99, but HSE06 can overstate the gaps of such compounds, so either may be the nearer.", "The magnetic cell is twice as large as the crystal's primitive cell. That folds the bands, so the next band can be the same one, brought from another wavevector.", "The remaining notes are on the crystal's structure and ground state.", "The crystal's relaxation began in space group R-3 with 10 atoms in the primitive cell, and didn't keep that symmetry."], "on_the_method": {"known_error": "We have no test on magnets or on bands as narrow as its electrons' and holes', whose masses depend strongly on the functional and the U, and whose real carriers often hop as small polarons."}}, "run_times": {"this_property": ["r²SCAN+U single point with band energies, 5 runs (20 atoms, 192 k-points, spin-polarised): from 26 s (bands at 2 k-points) to 70 s (bands at 141 k-points) on 16 vCPUs (Intel Xeon), summing to 3.8 min.", "BoltzTraP2, band interpolation and Boltzmann transport (20 atoms, 4 bands, 409 irreducible k-points): 4 s on 4 vCPUs (AMD EPYC).", "Together these used 61 vCPU-minutes."]}}